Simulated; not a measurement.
{"formula": "CaTe3O8", "space_group": "C2/c", "property": "band gap under pressure", "method": {"name": "r²SCAN, from cells of slightly less and more volume with the shape and atoms relaxed, at 0 K", "program": "dft", "known_error": "In our tests of r²SCAN on nine mostly stiff crystals without moments, the gap's dE/d ln V was on average 1.0 eV from the measured one and its dE/dP 7 meV per GPa, though a soft crystal's error per GPa can be many times that."}, "notes": ["The slopes leave out spin–orbit coupling, which can change them.", "The remaining notes are on the crystal's structure and ground state.", "The gap in r²SCAN is typically 20 to 30% too narrow, by our tests."], "caution": "Some of these results are doubtful; see the notes after them.", "structure": {"cell": {"a": 12.58, "b": 5.693, "c": 10.031, "beta": 115.74}, "sites": [["Ca", "4e", 0, 0.4382, 0.25], ["Te", "4a", 0, 0, 0], ["Te", "8f", 0.2161, 0.0881, 0.858], ["O", "8f", 0.0804, 0.2181, 0.6619], ["O", "8f", 0.0989, 0.2415, 0.118], ["O", "8f", 0.1047, 0.0917, 0.4078], ["O", "8f", 0.1842, 0.3954, 0.9104]], "relaxed_in": "r²SCAN", "starting_structure": "a measured one from the Crystallography Open Database"}, "values": {"gap_slope_with_pressure_meV_per_GPa": null, "gap_slope_with_log_volume_eV": null, "least_direct_gap_slope_with_log_volume_eV": null, "hydrostatic_bulk_modulus_GPa": 58.8}, "ground_state": {"method": "r²SCAN", "program": "dft", "energy_above_hull_meV_per_atom": 0, "band_gap_eV": 2.92, "band_gap_with_spin_orbit_eV": 2.88, "magnetic_order": "none"}, "notes_on_the_results": {"notes": ["With 2% less and more volume (steps of 0.02 in ln V), and the shape and atoms relaxed, the pressure changes by +1.31 and −1.05 GPa, which is a bulk modulus of 58.8 GPa. Each 1% of volume changes a by 0.48%, b by 0.45% and c by 0.09%, and the angles too.", "The r²SCAN gap changes by −27 meV when squeezed and by +36 meV when stretched. Those make no single slope. The squeezed side alone gives a dE/d ln V of 1.34 eV and the stretched side 1.80, and neither counts as a result.", "The least direct gap changes by −16 meV when squeezed and by +26 meV when stretched. Those make no single slope. The squeezed side alone gives a dE/d ln V of 0.81 eV and the stretched side 1.30, and neither counts as a result.", "The remaining notes are on the crystal's structure and ground state.", "An estimate puts this formula's other structure higher. It rests on a stored DFT result in the DFT code's r²SCAN+rVV10, shifted by a fit to the scale of the DFT code's r²SCAN. Only the shift depends on a structure that a learned potential relaxed."]}, "run_times": {"this_property": ["r²SCAN relaxation in a fixed cell, 9 runs (24 atoms, 120 k-points): from 21 s (4 steps) to 43 s (7 steps) on 16 vCPUs (AMD EPYC), summing to 4.5 min.", "r²SCAN single point with band energies, 3 runs (24 atoms, 30 k-points, bands at 49 k-points): 12 to 14 s each on 16 vCPUs (AMD EPYC), summing to 39 s.", "Together these used 83 vCPU-minutes."]}}